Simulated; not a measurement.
{"formula": "C6H6BIO2", "space_group": "P-1", "property": "effective masses", "method": {"name": "r²SCAN+rVV10 without spin–orbit coupling or phonons, as the bare bands' conductivity masses, averaged over each edge's carriers at 300 K", "program": "The DFT code and BoltzTraP2 26.3.1"}, "notes": ["A carrier's mass is the harmonic mean over directions.", "The distance to the next band is the least at one k-point, among the states within 0.1 eV of the edge.", "Spin–orbit coupling on its heavy atoms can change the masses markedly.", "Values are capped at 50 mₑ. A heavier mass is only rough, and the interpolation's noise can make it far too light.", "Coordinates of k are in the reciprocal axes of the conventional cell.", "The remaining notes are on the crystal's structure and ground state.", "In a crystal of molecules, the gap in r²SCAN+rVV10 was typically 35 to 45% narrower than by G₀W₀ in our tests."], "caution": "Some of these results are doubtful; see the notes after them.", "values": {"electron_mass_mₑ": 2.3, "electron_masses_by_direction_mₑ": {"at 6° from [110]": 0.92, "at 24° from a": 4.5, "at 3° from the normal to the ab plane": "over 50"}, "electron_density_of_states_mass_mₑ": 3.3, "effective_density_of_conduction_states_at_300_K_per_cm3": 1.5e+20, "conduction_bottom_at": "zone-boundary point k = (0.5, 0, 0)", "distance_to_the_next_conduction_band_eV": 0.16, "hole_mass_mₑ": 5.5, "hole_masses_by_direction_mₑ": {"at 10° from a": 2.2, "at 11° from the normal to the ac plane": 12, "at 2° from the normal to the ab plane": "over 50"}, "hole_density_of_states_mass_mₑ": 5.1, "effective_density_of_valence_states_at_300_K_per_cm3": 2.9e+20, "valence_top_at": "zone-boundary point k = (0.5, 0, 0)", "distance_to_the_next_valence_band_eV": 0.06}, "structure": {"cell": {"a": 4.833, "b": 7.102, "c": 10.878, "alpha": 95.18, "beta": 90.07, "gamma": 95.43}, "sites": [["C", "2i", 0.0209, 0.3984, 0.3124], ["C", "2i", 0.0535, 0.7366, 0.1932], ["C", "2i", 0.1337, 0.4163, 0.8493], ["C", "2i", 0.146, 0.5819, 0.79], ["C", "2i", 0.2115, 0.5549, 0.3503], ["C", "2i", 0.2295, 0.7213, 0.292], ["H", "2i", 0.0613, 0.8663, 0.1474], ["H", "2i", 0.2345, 0.0827, 0.4974], ["H", "2i", 0.2663, 0.4057, 0.9283], ["H", "2i", 0.3493, 0.5437, 0.4276], ["H", "2i", 0.3818, 0.8379, 0.3227], ["H", "2i", 0.3951, 0.8476, 0.6027], ["B", "2i", 0.0175, 0.2224, 0.3896], ["O", "2i", 0.2148, 0.8936, 0.5866], ["O", "2i", 0.2614, 0.1849, 0.4417], ["I", "2i", 0.4119, 0.8132, 0.8736]], "relaxed_in": "r²SCAN+rVV10", "starting_structure": "a measured one from the Crystallography Open Database"}, "ground_state": {"method": "r²SCAN+rVV10", "program": "dft", "energy_above_hull_meV_per_atom": 198, "magnetic_order": "none"}, "notes_on_the_results": {"notes": ["Electrons, whose edge lies at the zone-boundary point k = (0.5, 0, 0): 0.92 mₑ at 6° from [110], 4.51 at 24° from a and 58 at 3° from the normal to the ab plane, with a harmonic mean of 2.27. Their density-of-states mass, with all bands and valleys, is 3.27 mₑ. At the edge's own wavevector, the next band lies 0.27 eV higher. Among the states within 0.1 eV of the edge, that vertical distance falls to about 0.16 eV.", "Holes, whose edge lies at the zone-boundary point k = (0.5, 0, 0): 2.25 mₑ at 10° from a, 12.2 at 11° from the normal to the ac plane and 54 at 2° from the normal to the ab plane, with a harmonic mean of 5.51. Their density-of-states mass, with all bands and valleys, is 5.10 mₑ. At the edge's own wavevector, the next band lies 0.15 eV lower. Among the states within 0.1 eV of the edge, that vertical distance falls to about 0.06 eV.", "The remaining notes are on the crystal's structure and ground state.", "Its volume ends 7% smaller than in the measured structure from which it began. The calculation leaves out thermal and zero-point expansion."], "on_the_method": {"known_error": "We have no test on crystals of molecules or on bands as narrow as its holes', whose masses depend strongly on the functional, and whose real carriers often hop as small polarons."}}, "run_times": {"this_property": ["r²SCAN+rVV10 single point with band energies, 5 runs (32 atoms, 30 k-points): from 7 s (bands at 71 k-points) to 26 s (bands at 320 k-points) on 16 vCPUs, summing to 77 s.", "BoltzTraP2, band interpolation and Boltzmann transport (32 atoms, 5 bands, 585 irreducible k-points): 5 s on 4 vCPUs (AMD EPYC).", "Together these used 21 vCPU-minutes."]}}